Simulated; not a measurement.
{"material": "amorphous SiO₂/largely crystalline HfO₂ with an oxide layer of 75% Ca and 25% La", "family": "dipole layers between amorphous silica and largely crystalline hafnia", "design": {"dopant": "La", "codopant": "Ca", "share": 75}, "added_cations_1e14_per_cm2": {"Ca": 5.44, "La": 1.81}, "method": "Learned potentials made this structure. NEP89 quenched the two films, and PET-MAD relaxed them, and then, with every mass set to 25 u, melted the middle of the stack at 5000 K, held it at 3200 K for 4.5 ps, cooled it to 1400 K in 9 ps and then to 100 K, and relaxed it. r²SCAN at 500 eV (PAW, Γ point, dipole correction) then relaxed it for up to 12 steps, towards 0.12 eV/Å. Atoms tagged 0 stayed where the potentials put them, and those tagged 2 moved as one body. The undoped stacks' and crystalline oxides' values were calculated beforehand in the DFT code, with the same PAW files. A threshold shift is the vacuum step of a blank, which is the same stack with a layer of HfO₂, less this stack's.", "check_against_measurements": "This method missed its check: for six elements, differences between mean shifts were 0.32 V off, where 0.25 was allowed and predicting no change gives 0.44. That supports a large change's direction, and not its size. The other quantities are unchecked. No measured shift was compared for Ca.", "limits": "There is no silicon channel, gate metal or fixed charge, and the layer was put at the interface by hand. The potentials have no explicit long-range electrostatics. PET-MAD's energies favour large dipoles more than r²SCAN's do, so it probably exaggerates differences between layers. The slab's free faces can set its gap. The melt's height is fixed by an assumed volume for each oxide, which the added thickness mostly repeats.", "note": "This is one small glass. Its step scatters from glass to glass by 0.6 to 1.2 V, depending on the layer, so only the mean of many is a prediction. A state's shares are as the DFT code divides it among the atoms, and another division would give other shares.", "zero_of_the_shifts": "The blank only adds HfO₂ to HfO₂, which should shift nothing, yet its vacuum step lies 0.26 ± 0.05 V from that of the stack with no layer, for an unknown cause. So the zero of these shifts is unsure by about that much, and those from the blank were mostly more negative than the measured ones.", "threshold_shift_of_all_cells_V": {"mean": -0.811, "standard_error": 0.077, "cells": 128, "mean_from_the_stack_with_no_layer": -0.547}, "r2SCAN": {"vacuum_step_hafnia_less_silica_eV": 0.139, "slab_gap_eV": 3.844, "highest_filled_state_shares": {"O": 0.95, "Si": 0.0, "Hf": 0.04, "La": 0.0, "Ca": 0.0}, "lowest_empty_state_shares": {"O": 0.68, "Si": 0.22, "Hf": 0.01, "La": 0.03, "Ca": 0.06}, "threshold_shift_V": -1.521, "largest_force_left_eV_per_angstrom": 0.083, "dopants": {"Ca": {"effective_coordination_number": 4.65, "oxygen_bond_angstrom": 2.313, "share_of_its_oxygens_on_Si": 0.43, "share_of_its_oxygens_on_Hf": 0.52}, "La": {"effective_coordination_number": 4.47, "oxygen_bond_angstrom": 2.368, "share_of_its_oxygens_on_Si": 0.38, "share_of_its_oxygens_on_Hf": 0.62}}, "Si_O_Si_bridges": 42, "oxygens_on_one_Si": 11, "O_O_bonds": 0}, "structure_from_the_learned_potentials": {"cell_angstrom": [10.5, 10.5, 29.0], "elements": "O O O O O O O O Si O Si O O O Si O Si O O Si O Si O O Si Si Si O O O Si O O O Si O Si O O O Si O O O O O O O O Si Si Si Si O Si O O O O Si O O Si O Si O Si O O O Si Si Hf O O Hf Hf O O O O Hf O O O O O Hf O Hf O O O O Hf O O Hf O Hf O Hf O O O O O O Hf O O O O Hf Hf Hf O Hf O O Hf O O O Hf O Hf O O O Hf Hf O O Hf O Hf O O O Hf O Hf O O O O O O La Ca La Ca Ca Ca Ca O O Ca O O", "tags": "00101010110110110010100000011110010101010110100010100010111100111010101121212222121221211112112121121212221122221211212211212212212211211112121111111111111111111", "positions_angstrom": [[5.346, 7.885, 5.573], [6.791, 5.822, 5.974], [9.195, 10.241, 15.22], [0.037, 2.566, 6.789], [0.295, 9.071, 11.272], [3.437, 4.273, 8.208], [4.217, 5.684, 14.444], [1.665, 0.792, 5.821], [4.067, 7.591, 11.526], [6.287, 0.733, 10.293], [1.586, 2.216, 6.583], [7.211, 4.618, 9.907], [2.44, 7.684, 11.887], [2.336, 8.826, 7.319], [7.2, 10.225, 9.406], [1.962, 3.263, 10.333], [7.77, 0.373, 6.422], [4.191, 5.452, 5.949], [6.086, 3.088, 11.634], [1.474, 7.513, 7.796], [8.28, 4.988, 12.136], [8.383, 5.905, 6.243], [7.542, 0.557, 8.017], [5.347, 9.317, 7.769], [9.937, 8.491, 6.033], [5.214, 8.133, 8.884], [2.143, 9.734, 5.958], [2.517, 3.288, 13.065], [8.448, 8.23, 12.24], [4.049, 8.141, 9.958], [8.297, 0.581, 14.217], [5.153, 6.782, 7.969], [8.458, 3.424, 8.108], [4.341, 1.252, 12.128], [2.932, 2.97, 9.023], [4.947, 8.538, 12.457], [5.375, 6.476, 6.372], [9.1, 0.185, 12.527], [8.534, 5.994, 7.868], [0.118, 6.601, 11.738], [9.028, 3.075, 6.61], [0.222, 4.085, 12.244], [9.79, 4.984, 9.943], [8.937, 9.77, 6.122], [8.673, 10.034, 10.083], [9.098, 7.178, 5.496], [3.725, 9.862, 5.517], [1.899, 6.135, 7.016], [6.775, 0.344, 14.159], [8.52, 4.809, 8.978], [9.171, 9.359, 11.447], [2.922, 4.879, 6.777], [5.168, 9.394, 6.141], [10.449, 7.977, 7.487], [9.505, 1.832, 12.35], [0.84, 8.941, 5.254], [6.632, 8.656, 9.586], [0.583, 1.673, 12.035], [0.225, 7.702, 15.652], [1.482, 3.069, 11.908], [6.382, 10.398, 5.708], [2.355, 1.893, 7.969], [1.101, 7.664, 10.976], [4.311, 2.381, 9.694], [7.496, 3.773, 11.26], [8.192, 1.866, 5.914], [5.188, 1.753, 10.917], [2.261, 3.598, 5.985], [1.434, 7.326, 9.43], [8.988, 4.465, 5.758], [5.405, 6.002, 15.533], [9.845, 5.215, 11.547], [3.915, 2.408, 23.321], [9.303, 7.644, 19.901], [2.626, 4.161, 23.691], [5.42, 7.546, 18.512], [1.249, 4.16, 22.221], [0.127, 9.41, 21.925], [7.907, 5.903, 21.73], [7.901, 9.405, 21.73], [6.681, 2.238, 18.035], [3.911, 9.408, 23.322], [9.184, 0.626, 19.502], [5.38, 5.909, 21.923], [5.066, 7.658, 23.742], [6.786, 4.152, 19.963], [2.653, 9.408, 21.738], [5.717, 4.105, 18.143], [1.731, 4.222, 19.881], [0.214, 4.01, 18.08], [4.007, 0.68, 19.626], [7.871, 7.657, 23.683], [6.688, 0.586, 20.043], [3.975, 7.745, 19.972], [1.248, 7.661, 22.223], [1.258, 4.321, 16.342], [2.62, 0.658, 23.693], [2.806, 9.457, 19.674], [1.435, 7.729, 20.104], [3.917, 5.908, 23.319], [9.301, 9.024, 17.818], [6.5, 4.16, 22.216], [4.075, 2.932, 18.28], [10.312, 7.661, 23.746], [5.067, 4.159, 23.744], [2.623, 7.661, 23.694], [6.746, 6.665, 14.89], [4.175, 9.261, 18.062], [9.16, 9.408, 23.314], [2.657, 5.912, 21.738], [0.129, 2.411, 21.925], [5.376, 9.41, 21.926], [2.856, 8.746, 14.869], [9.162, 2.409, 23.315], [5.488, 0.566, 18.261], [2.944, 9.816, 16.487], [5.063, 0.66, 23.746], [2.656, 2.266, 19.602], [7.87, 0.661, 23.679], [10.31, 0.659, 23.743], [0.221, 7.716, 18.386], [1.522, 0.506, 15.702], [7.873, 4.162, 23.692], [6.75, 7.654, 20.106], [6.493, 0.66, 22.214], [7.904, 2.417, 21.731], [8.12, 9.4, 19.552], [0.132, 5.911, 21.93], [10.314, 4.158, 23.745], [1.551, 0.602, 20.165], [1.246, 0.66, 22.221], [9.161, 5.907, 23.317], [9.317, 2.692, 17.717], [4.522, 5.569, 18.885], [6.496, 7.66, 22.213], [6.986, 6.122, 18.026], [2.79, 6.076, 19.653], [5.638, 4.522, 16.205], [1.429, 2.26, 18.057], [2.655, 2.406, 21.739], [8.262, 5.88, 19.6], [5.377, 2.41, 21.925], [8.195, 2.375, 19.485], [9.358, 4.125, 19.792], [6.661, 9.338, 18.044], [1.923, 6.519, 17.913], [4.715, 7.047, 16.593], [9.751, 5.949, 17.977], [1.573, 9.381, 17.998], [0.655, 9.347, 14.214], [8.332, 7.693, 16.223], [2.167, 6.274, 15.625], [10.336, 0.611, 17.467], [4.382, 4.292, 12.748], [4.731, 10.302, 13.722], [2.681, 2.56, 16.172], [4.334, 0.745, 16.368], [8.61, 2.571, 11.216], [6.669, 7.071, 12.683], [8.92, 2.094, 13.852], [4.728, 6.127, 11.573]]}, "structure_after_r2SCAN": {"cell_angstrom": [10.5, 10.5, 29.0], "elements": "O O O O O O O O Si O Si O O O Si O Si O O Si O Si O O Si Si Si O O O Si O O O Si O Si O O O Si O O O O O O O O Si Si Si Si O Si O O O O Si O O Si O Si O Si O O O Si Si Hf O O Hf Hf O O O O Hf O O O O O Hf O Hf O O O O Hf O O Hf O Hf O Hf O O O O O O Hf O O O O Hf Hf Hf O Hf O O Hf O O O Hf O Hf O O O Hf Hf O O Hf O Hf O O O Hf O Hf O O O O O O La Ca La Ca Ca Ca Ca O O Ca O O", "tags": "00101010110110110010100000011110010101010110100010100010111100111010101121212222121221211112112121121212221122221211212211212212212211211112121111111111111111111", "positions_angstrom": [[5.346, 7.885, 5.573], [6.791, 5.822, 5.974], [9.49, 10.373, 15.138], [0.037, 2.566, 6.789], [0.335, 9.028, 11.202], [3.437, 4.273, 8.208], [4.467, 5.732, 14.261], [1.665, 0.792, 5.821], [4.104, 7.65, 11.479], [6.275, 0.702, 10.267], [1.586, 2.216, 6.583], [7.219, 4.598, 9.905], [2.478, 7.677, 11.863], [2.336, 8.826, 7.319], [7.212, 10.207, 9.401], [1.933, 3.323, 10.267], [7.77, 0.373, 6.422], [4.191, 5.452, 5.949], [6.126, 3.037, 11.61], [1.474, 7.513, 7.796], [8.301, 4.93, 12.121], [8.383, 5.905, 6.243], [7.542, 0.557, 8.017], [5.347, 9.317, 7.769], [9.937, 8.491, 6.033], [5.214, 8.133, 8.884], [2.143, 9.734, 5.958], [2.575, 3.38, 12.958], [8.479, 8.208, 12.132], [4.028, 8.244, 9.924], [8.5, 0.621, 14.167], [5.153, 6.782, 7.969], [8.458, 3.424, 8.108], [4.363, 1.212, 12.138], [2.932, 2.97, 9.023], [4.985, 8.574, 12.423], [5.375, 6.476, 6.372], [9.222, 0.188, 12.462], [8.534, 5.994, 7.868], [0.194, 6.53, 11.741], [9.028, 3.075, 6.61], [0.182, 3.987, 12.195], [9.794, 4.999, 9.929], [8.937, 9.77, 6.122], [8.697, 10.039, 10.045], [9.098, 7.178, 5.496], [3.725, 9.862, 5.517], [1.899, 6.135, 7.016], [6.983, 0.344, 14.118], [8.52, 4.809, 8.978], [9.22, 9.358, 11.401], [2.922, 4.879, 6.777], [5.168, 9.394, 6.141], [10.449, 7.977, 7.487], [9.613, 1.847, 12.25], [0.84, 8.941, 5.254], [6.651, 8.634, 9.562], [0.693, 1.644, 11.932], [0.427, 7.59, 15.294], [1.522, 3.076, 11.846], [6.382, 10.398, 5.708], [2.355, 1.893, 7.969], [1.133, 7.617, 10.962], [4.294, 2.381, 9.725], [7.538, 3.714, 11.233], [8.192, 1.866, 5.914], [5.196, 1.722, 10.922], [2.261, 3.598, 5.985], [1.458, 7.277, 9.413], [8.988, 4.465, 5.758], [5.607, 5.945, 15.423], [9.855, 5.186, 11.541], [4.147, 2.37, 23.208], [9.535, 7.598, 19.839], [2.858, 4.123, 23.578], [5.638, 7.517, 18.394], [1.482, 4.122, 22.108], [0.36, 9.372, 21.812], [8.139, 5.865, 21.618], [8.134, 9.367, 21.617], [6.893, 2.21, 17.919], [4.144, 9.37, 23.209], [9.388, 0.574, 19.344], [5.613, 5.871, 21.81], [5.298, 7.62, 23.629], [7.011, 4.12, 19.838], [2.886, 9.37, 21.626], [5.919, 4.064, 18.029], [1.948, 4.185, 19.763], [0.442, 3.97, 17.978], [4.219, 0.65, 19.5], [8.104, 7.619, 23.57], [6.912, 0.56, 19.925], [4.205, 7.709, 19.845], [1.481, 7.623, 22.11], [1.477, 4.299, 16.236], [2.853, 0.62, 23.58], [3.028, 9.427, 19.571], [1.682, 7.695, 20.011], [4.15, 5.87, 23.206], [9.495, 8.9, 17.677], [6.733, 4.122, 22.103], [4.276, 2.914, 18.184], [10.544, 7.623, 23.633], [5.3, 4.121, 23.631], [2.856, 7.623, 23.581], [6.984, 6.543, 14.804], [4.388, 9.23, 17.949], [9.392, 9.37, 23.201], [2.889, 5.874, 21.625], [0.362, 2.372, 21.812], [5.608, 9.372, 21.813], [3.072, 8.75, 14.793], [9.394, 2.371, 23.202], [5.719, 0.527, 18.162], [3.152, 9.813, 16.407], [5.296, 0.621, 23.633], [2.858, 2.227, 19.5], [8.102, 0.623, 23.566], [10.542, 0.621, 23.63], [0.434, 7.683, 18.359], [1.773, 0.511, 15.594], [8.105, 4.123, 23.579], [6.983, 7.586, 19.969], [6.725, 0.622, 22.101], [8.136, 2.379, 21.618], [8.335, 9.349, 19.431], [0.365, 5.873, 21.817], [10.547, 4.12, 23.632], [1.775, 0.558, 20.044], [1.479, 0.622, 22.108], [9.394, 5.869, 23.204], [9.529, 2.671, 17.601], [4.749, 5.538, 18.777], [6.728, 7.622, 22.1], [7.214, 6.052, 17.882], [3.022, 6.037, 19.552], [5.744, 4.454, 16.08], [1.634, 2.224, 17.946], [2.888, 2.368, 21.626], [8.466, 5.832, 19.502], [5.61, 2.372, 21.812], [8.412, 2.338, 19.367], [9.588, 4.096, 19.677], [6.859, 9.31, 17.961], [2.107, 6.473, 17.826], [4.931, 7.0, 16.474], [9.953, 5.934, 17.844], [1.767, 9.329, 17.88], [0.888, 9.378, 14.087], [8.69, 7.204, 16.176], [2.38, 6.267, 15.526], [10.518, 0.565, 17.317], [4.437, 4.362, 12.575], [4.919, 10.328, 13.769], [2.926, 2.553, 16.106], [4.565, 0.711, 16.246], [8.654, 2.522, 11.118], [6.695, 7.09, 12.666], [9.044, 2.146, 13.741], [4.792, 6.202, 11.41]]}, "run_times": ["melt and quench of 2 cells with the learned potential PET-MAD, 64 runs (161 atoms): 1,942 to 5,912 s each on 4 vCPUs (AMD EPYC, Intel Xeon).", "r²SCAN relaxation, 128 runs (161 atoms): 113 to 760 s each on 16 vCPUs (AMD EPYC, Intel Xeon).", "HSE06 single point, 4 runs (161 atoms): 579 to 783 s each on 16 vCPUs (AMD EPYC, Intel Xeon)."]}